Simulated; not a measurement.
{"formula": "KF·2H2O", "space_group": "Pmc2_1", "property": "point defect", "of": {"defect": "O vacancy", "site_is_one_of": [["O", "2a", 0, 0.3009, 0.2903], ["O", "2b", 0.5, 0.2068, 0.6048]]}, "method": {"name": "r²SCAN+rVV10 supercell at one k-point, searched from several starting structures in PBEsol, corrected for its size, and set against HSE06's band edges", "program": "VASP 6.6.1, with our DFT code for the band edges and the permittivity, and pydefect 0.10.1 for the correction", "known_error": "Seven anion vacancies' levels were 0.6 eV from measured ones on average; formation energies were 0.5 eV off for Schottky and Frenkel pairs, nearly all in halides, and a like calculation of neutral oxygen vacancies was 0.8 eV off."}, "notes": ["Charges from +2 to 0 were calculated, in a supercell of 64 atoms whose images lie 9.6 Å apart. There, at one mean-value k-point, away from Γ, VASP relaxed seven defect structures with PBEsol, and then, with r²SCAN+rVV10, the best at each charge that the defect held. A relaxation stops, often at its first step in the second functional, once it is predicted to gain under 4 meV more in the first or 8 meV in the second, and that gain is counted. One that runs out of steps may have up to 50 meV left. The size correction (after Kumagai and Oba) uses a static permittivity of 3.7 to 4.6 by axis.", "The remaining notes are on the crystal's structure and ground state.", "The gap in r²SCAN+rVV10 is typically 20 to 30% too narrow, by our tests."], "caution": "Some of these results are doubtful; see the notes after them.", "structure": {"cell": {"a": 4.054, "b": 5.099, "c": 8.654}, "sites": [["K", "2a", 0, 0.1093, 0], ["O", "2a", 0, 0.3009, 0.2903], ["O", "2b", 0.5, 0.2068, 0.6048], ["H", "2b", 0.5, 0.2739, 0.7106], ["H", "2b", 0.5, 0.3621, 0.5386], ["H", "4c", 0.1906, 0.4054, 0.3228], ["F", "2b", 0.5, 0.4028, 0.893]], "relaxed_in": "r²SCAN+rVV10", "starting_structure": "a calculated one from the Materials Project"}, "values": {"stable_charges": null, "transition_levels": null, "formation_energy_with_fermi_level_at_valence_band_top_eV": null, "formation_energy_with_fermi_level_in_mid_gap_eV": null}, "ground_state": {"method": "r²SCAN+rVV10", "program": "our DFT code", "energy_above_hull_meV_per_atom": 0, "magnetic_order": "none"}, "notes_on_the_results": {"notes": ["The band edges are HSE06's, by our DFT code, 7.3 eV apart. Aligned by the mean electrostatic potential, HSE06's valence-band top lies 0.94 eV below r²SCAN+rVV10's, and its conduction-band bottom 0.50 eV above r²SCAN+rVV10's, whose gap is 5.83 eV with the supercell's settings. Unless it is said below, a deep level stays put while those edges move, so its depth changes by that edge's shift.", "The defect's levels aren't settled, since at a charge of +2 the whole cell rearranged. Started from the same rearrangement, the perfect supercell gains nothing that matters in PBEsol, so the rearrangement is the defect's own, and reaches too far for this cell.", "The study goes on without counting those runs of the defect, so none of the numbers below is settled. That leaves no calculated state at a charge of +2, though one there may be stable. It may lie far lower, so any formation energy below may be far too high, and any charge beyond those that were calculated is a guess. The states that are counted give no level in the gap.", "At a charge of 0, its 2 nearest H (at first 0.98 Å away) move about 0.6 Å inwards.", "Formation energy, not settled: 1.64 eV with the Fermi level in mid-gap (1.64 eV at the valence-band top and 1.64 eV at the conduction-band bottom), under the conditions of growth that favour the defect most, with a chemical potential, counted from the element at 0 K, of −1.82 eV for O, in equilibrium with H₂ gas at 1000 K and 1 bar and solid KF from the Materials Project. Under the conditions that favour it least, it costs 0.72 eV more.", "At a charge of +2 at least one starting structure didn't settle, or rearranged the whole cell, and is left out. It didn't settle on every site, so a lower one may have been missed. No run was made at a negative charge, since the search stops where PBEsol shows no level of the defect's own for more electrons, so such a state isn't ruled out.", "These further numbers aren't settled. A state at a charge of +2 isn't counted, since the whole cell rearranged. If it is counted, then by r²SCAN+rVV10's own states, at +2 and 0, (+2/0) lies 3.08 eV above the valence-band top."]}, "run_times": {"this_property": ["Our DFT code, r²SCAN single point, 2 runs (16 atoms): 8 s (48 k-points) and 15 s (210 k-points) on 4 vCPUs (AMD EPYC).", "Our DFT code, r²SCAN single point with band energies (16 atoms, 48 k-points, bands at 85 k-points): 7 s on 16 vCPUs (AMD EPYC).", "Our DFT code, r²SCAN single point with band energies, 2 runs (16 atoms, 48 k-points): 8 s (bands at 8 k-points) and 10 s (bands at 16 k-points) on 4 vCPUs (AMD EPYC).", "Our DFT code, HSE06 single point (16 atoms, 32 k-points): 20 s on 16 vCPUs (Intel Xeon).", "Our DFT code, r²SCAN single point with band energies (16 atoms, 108 k-points, bands at 4 k-points): 14 s on 4 vCPUs (Intel Xeon).", "Our DFT code, r²SCAN DFPT Γ-point phonons, permittivity and Born charges with their ground state (16 atoms, 48 k-points, further k-points of its own for the field's response): 39 s on 4 vCPUs (AMD EPYC 9R45).", "pydefect, finite-size charge corrections, 6 runs: 1 to 2 s each on 4 vCPUs (AMD EPYC), summing to 10 s.", "Its runs, timed or not, include those on the perfect crystal, and any on an element, but not those behind its hull of competing phases."]}}